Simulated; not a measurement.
{"formula": "ScWN3", "space_group": "R3c", "property": "Seebeck coefficient against doping and temperature", "of": {"carriers": "holes"}, "method": {"name": "Boltzmann equation at a constant relaxation time, on r²SCAN's bands with spin–orbit coupling", "program": "The DFT code and BoltzTraP2 26.3.1", "known_error": "In our only tests with gaps over 1 eV in r²SCAN, on three oxides and TiCoSb, whose gaps reach 2.2 eV, it fell short of all 14 measured coefficients, typically by a third."}, "notes": ["BoltzTraP2 interpolated the bands from 334 k-points that symmetry leaves distinct, and misses further points near the edges by about 3 meV.", "Each mass is that of one parabolic band with as many holes and the same conductivity or Seebeck coefficient.", "The values without an axis are for grains of all orientations side by side.", "While one sign of carrier conducts, the coefficient depends on how the relaxation time changes with energy, and not on its length. The second set of values has scattering in proportion to the density of states, which in doped crystals missed measurements by more, nearly always falling short, and sometimes had the wrong sign.", "Doping only moves the Fermi level in the static crystal's bands, which is crude at 10²¹ per cm³. Phonon drag and polarons are left out, and whether the crystal can be so doped or so heated isn't calculated.", "The remaining notes are on the crystal's structure and ground state.", "The gap in r²SCAN is typically 20 to 30% too narrow, by our tests.", "With spin–orbit coupling a gap in r²SCAN is usually too narrow, so it needn't be nearer the real one than the gap without."], "caution": "Some of these results are doubtful; see the notes after them.", "values": {"net_doping_per_cm3": [1e+18, 1e+19, 1e+20, 1e+21], "seebeck_coefficient_microvolt_per_K": {"300 K": [783, 585, 387, 198], "600 K": [850, 652, 454, 256], "900 K": [875, 680, 481, 282]}, "seebeck_coefficient_with_scattering_by_density_of_states_microvolt_per_K": {"300 K": [710, 512, 318, 146], "600 K": [814, 616, 418, 227], "900 K": [829, 663, 465, 269]}, "seebeck_coefficient_by_axis_microvolt_per_K": {"a": {"300 K": [785, 587, 389, 200], "600 K": [852, 654, 455, 258], "900 K": [877, 682, 483, 284]}, "c": {"300 K": [779, 581, 384, 194], "600 K": [847, 649, 450, 253], "900 K": [872, 676, 477, 279]}}, "conductivity_over_relaxation_time_1e18_per_ohm_m_s": {"300 K": [0.015, 0.15, 1.5, 14], "600 K": [0.012, 0.12, 1.2, 11], "900 K": [0.0096, 0.096, 0.96, 9.3]}, "conductivity_over_relaxation_time_by_axis_1e18_per_ohm_m_s": {"a": {"300 K": [0.015, 0.15, 1.5, 14], "600 K": [0.012, 0.12, 1.2, 11], "900 K": [0.0096, 0.096, 0.95, 9.3]}, "c": {"300 K": [0.016, 0.16, 1.6, 15], "600 K": [0.012, 0.12, 1.2, 12], "900 K": [0.0097, 0.097, 0.97, 9.4]}}, "undoped_seebeck_coefficient_microvolt_per_K": {"900 K": -535}, "undoped_seebeck_coefficient_with_scattering_by_density_of_states_microvolt_per_K": {"900 K": -918}, "undoped_seebeck_coefficient_by_axis_microvolt_per_K": {"a": {"900 K": -604}, "c": {"900 K": -316}}, "undoped_conductivity_over_relaxation_time_1e18_per_ohm_m_s": {"900 K": 0.00082}, "undoped_conductivity_over_relaxation_time_by_axis_1e18_per_ohm_m_s": {"a": {"900 K": 0.00094}, "c": {"900 K": 0.00059}}, "undoped_carriers_of_each_sign_per_cm3": {"900 K": 2e+16}, "fermi_level_below_the_valence_band_top_eV": {"300 K": [-0.17, -0.11, -0.05, 0.02], "600 K": [-0.4, -0.28, -0.16, -0.03], "900 K": [-0.65, -0.47, -0.29, -0.1]}, "conductivity_mass_in_electron_masses": {"300 K": [1.9, 1.9, 1.9, 2.0], "600 K": [2.4, 2.4, 2.4, 2.5], "900 K": [2.9, 2.9, 2.9, 3.0]}, "seebeck_mass_in_electron_masses": {"300 K": [9.4, 9.4, 9.4, 9.4], "600 K": [7.9, 7.9, 7.9, 7.7], "900 K": [6.5, 6.5, 6.5, 6.4]}, "highest_power_factor_over_relaxation_time_1e10_W_per_m_K2_s": {"300 K": 56, "600 K": 75, "900 K": 74}, "doping_at_that_power_factor_per_cm3": {"300 K": 1e+21, "600 K": 1e+21, "900 K": 1e+21}, "seebeck_coefficient_at_that_power_factor_microvolt_per_K": {"300 K": 198, "600 K": 256, "900 K": 282}, "gap_of_these_bands_eV": 1.7}, "structure": {"cell": {"a": 5.318, "c": 14.16}, "sites": [["Sc", "6a", 0, 0, 0], ["W", "6a", 0, 0, 0.2207], ["N", "18b", 0.0545, 0.3402, 0.2782]], "relaxed_in": "r²SCAN", "starting_structure": "a calculated one from the Alexandria database"}, "ground_state": {"method": "r²SCAN", "program": "dft", "energy_above_hull_meV_per_atom": 49, "magnetic_order": "none"}, "notes_on_the_results": {"notes": ["The bands have a gap of 1.70 eV, against a gap of 1.81 eV without spin–orbit coupling.", "Within 0.3 eV of their top, the valence bands have maxima at a point near k = (0.36, 0.36, 0) (6 valleys, in one spin–orbit branch), at a point near k = (0.24, 0.24, 0) (6 valleys, in one spin–orbit branch), at a point near k = (0.37, 0.01, 0.36) (6 valleys, in one spin–orbit branch, 0.01 eV lower), at a point near k = (0.26, 0.37, 1) (6 valleys, in one spin–orbit branch, 0.03 eV lower) and further off at other points. Here k is in the reciprocal axes of the conventional cell. Valleys with a barrier of under 15 meV between them count as one. Where the coupling parts the spins, a valley that is named for a point may lie beside it.", "At 900 K and light doping, the undoped crystal's own electrons and holes shrink the second set's values, which then hang on the gap.", "The undoped values hang on the gap, and the coefficient above all on the assumption that electrons and holes have the same relaxation time. At 900 K they hold only for a perfect crystal, since a real one's defects can outnumber so few carriers. At 900 K the coefficient can be tens of μV/K off, since the sums count no state over 18 kT from the Fermi level. At 300 and 600 K the gap is too wide for the sums to give them.", "The highest power factor is sought among the dopings of 10¹⁷ to 10²¹ per cm³ that give the coefficient the carriers' own sign, and leave the Fermi level within 0.5 eV of the gap. At 300, 600 and 900 K it is still rising at one of those limits."]}, "run_times": {"this_property": ["r²SCAN+SOC single point with band energies, 3 runs (10 atoms, 108 k-points): from 10 s (bands at 44 k-points) to 27 s (bands at 218 k-points) on 16 vCPUs (AMD EPYC), summing to 53 s.", "BoltzTraP2, band interpolation and Boltzmann transport (10 atoms, 18 bands, 334 irreducible k-points): 16 s on 4 vCPUs (AMD EPYC).", "BoltzTraP2, band interpolation and search for valleys (10 atoms, 18 bands, 334 irreducible k-points): 5 s on 4 vCPUs (AMD EPYC).", "Together these used 16 vCPU-minutes."]}}